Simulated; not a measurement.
{"formula": "Zr3NbSn2C2", "space_group": "P3m1", "property": "orbital make-up of the electronic states", "method": {"name": "r²SCAN, with Löwdin's projections of the states", "program": "our DFT code", "known_error": "In our tests on 61 crystals, our DFT code and VASP agreed within 0.05 eV on a centre and 1 point on a share nine times in ten, but another choice of orbitals often changes a share by 10 to 60% of itself, and typically moves a centre by 0.1 eV, or by 0.3 for an early metal's d and 0.7 for a metal's p."}, "notes": ["Our DFT code projects the states on free atoms' orbitals, made orthogonal by Löwdin's method, and our own script averages over energy, so counts and shares are approximate.", "A shell's centre is the mean energy of the middle 80% of its filled states, over all its element's atoms, and its marks are the means around their 10% and 90% points. Its count includes its share of the bonds, so a formally empty shell has one too.", "Energies are from the Fermi level, and states are counted down to −17 eV. A shell may have gaps between its marks, so its centre is a mean and needn't be a level. Weight in a distant band can pull a mark far out, and the centre too.", "Densities of states are of both spins, and are converged to about 5%, except beside narrow peaks and in dips. Those at the Fermi level are averaged over about 0.1 eV, so beside a steep edge they take in its tail.", "The rest of the states lies in shells that aren't named, such as most elements' outer s, or in no orbital, as between the atoms. Most metals' empty p shells aren't projected on, so their neighbours' counts and shares take in part of that weight.", "These states are calculated without spin–orbit coupling, which would split Sn 5p."], "values": {"filled_shells": {"Zr 4d": {"electrons_per_atom": 3.0, "centre_eV": -2.87, "lower_mark_eV": null, "upper_mark_eV": -0.6}, "Nb 4d": {"electrons_per_atom": 4.1, "centre_eV": -2.99, "lower_mark_eV": null, "upper_mark_eV": -0.4}, "Sn 5s": {"electrons_per_atom": 1.4, "centre_eV": -7.74, "lower_mark_eV": -10.0, "upper_mark_eV": -3.7}, "Sn 5p": {"electrons_per_atom": 2.7, "centre_eV": -3.17, "lower_mark_eV": null, "upper_mark_eV": -1.4}, "C 2p": {"electrons_per_atom": 3.2, "centre_eV": -3.75, "lower_mark_eV": -5.0, "upper_mark_eV": -2.6}}, "states_at_the_fermi_level_per_eV_per_atom": 0.47, "mean_states_per_eV_per_atom_in_ranges_from_the_fermi_level": {"−1.5 to 0 eV": 0.33, "−0.3 to 0 eV": 0.46, "0 to 0.3 eV": 0.51, "0 to 1.5 eV": 0.51}, "shares_at_the_fermi_level_percent": {"Zr 4d": 44, "Nb 4d": 34, "Sn 5p": 13, "C 2p": 4, "Sn 5s": 1, "the rest": 4}, "states_at_the_fermi_level_per_eV_per_atom_of_its_element": {"Zr 4d": 0.56, "Nb 4d": 1.3, "Sn 5s": 0.026, "Sn 5p": 0.25, "C 2p": 0.068}}, "structure": {"cell": {"a": 3.333, "c": 14.502}, "sites": [["Zr", "1a", 0, 0, 0], ["Zr", "1a", 0, 0, 0.3349], ["Zr", "1b", "1/3", "2/3", 0.5089], ["Nb", "1b", "1/3", "2/3", 0.8333], ["Sn", "1a", 0, 0, 0.676], ["Sn", "1b", "1/3", "2/3", 0.1677], ["C", "1c", "2/3", "1/3", 0.4218], ["C", "1c", "2/3", "1/3", 0.9127]], "relaxed_in": "r²SCAN", "starting_structure": "a calculated one from the Open Quantum Materials Database"}, "ground_state": {"method": "r²SCAN", "program": "our DFT code", "energy_above_hull_meV_per_atom": 12, "magnetic_order": "none"}, "notes_on_the_results": {"notes": ["Part of Zr 4d lies far down, among the s bands, which pull its lower mark down to −7.7 eV, so that isn't given as a value.", "Part of Nb 4d lies far down, among the s bands, which pull its lower mark down to −7.4 eV, so that isn't given as a value.", "Part of Sn 5p lies far down, among the s bands, which pull its lower mark down to −7.2 eV, so that isn't given as a value.", "Within 1.5 eV of the Fermi level the density of states, per eV and atom and averaged over about 0.1 eV, is highest (0.69) at +1.35 eV. Within 1.5 eV of the Fermi level it is lowest (0.26) at −1.10 eV."]}, "run_times": {"this_property": ["Our DFT code, r²SCAN single point with density of states (8 atoms, 432 k-points, 2,645-point k-mesh for the density of states): 28 s on 16 vCPUs (Intel Xeon)."]}}